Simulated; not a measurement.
{"formula": "Ti3Co4Ge2Si2", "space_group": "Immm", "property": "electric field gradients and quadrupole couplings", "method": {"name": "r²SCAN", "program": "dft", "known_error": "In our tests on 74 crystals, none a known magnet or with a U, 83 quadrupole couplings lay typically 10% from the measured ones, but small ones can be far off, and in four salts with nearly degenerate d orbitals Fe's Mössbauer splittings were mostly 1.6 to 3 times too large."}, "notes": ["The gradients are for atoms at rest. Vzz is the tensor's principal value of largest size. A coupling is the size of eQVzz/h, for the isotope's tabulated quadrupole moment Q (Stone, IAEA, INDC(NDS)-0833, 2021). A site's number counts its element's sites in the structure's order.", "The remaining notes are on the crystal's structure and ground state.", "r²SCAN puts the magnetic metals Cr, Fe and Co too low in energy beside many of their compounds, so one that has been made can seem unstable, most of all where that element is among its competing phases.", "r²SCAN can give a metal moments that are too large, or that the real one lacks, and can choose the wrong order."], "caution": "Some of these results are doubtful; see the notes after them.", "values": {"sites": {"Ti1": {"Vzz_1e21_V_per_m2": -2.17, "asymmetry": 0.34, "isotope": "49Ti", "quadrupole_coupling_size_MHz": 12.9, "highest_NQR_line_MHz": 2.74}, "Ti2": {"Vzz_1e21_V_per_m2": -2.25, "asymmetry": 0.63, "isotope": "49Ti", "quadrupole_coupling_size_MHz": 13.4, "highest_NQR_line_MHz": 2.75}, "Co": {"Vzz_1e21_V_per_m2": -3.17, "asymmetry": 0.66, "Vzz_axis": "at 54° to its shortest bond (to Si)", "isotope": "59Co", "quadrupole_coupling_size_MHz": 32.2, "highest_NQR_line_MHz": 6.59}, "Ge": {"Vzz_1e21_V_per_m2": 7.78, "asymmetry": 0.89, "isotope": "73Ge", "quadrupole_coupling_size_MHz": 36.9, "highest_NQR_line_MHz": 5.73}, "Si": {"Vzz_1e21_V_per_m2": -2.44, "asymmetry": 0.77}}}, "structure": {"cell": {"a": 3.67, "b": 6.36, "c": 12.332}, "sites": [["Ti", "2a", 0, 0, 0], ["Ti", "4j", 0.5, 0, 0.3712], ["Co", "8l", 0, 0.3016, 0.3207], ["Ge", "4h", 0, 0.2008, 0.5], ["Si", "4i", 0, 0, 0.2175]], "relaxed_in": "r²SCAN", "starting_structure": "a guess, made by putting other elements into a known structure and scaling its cell"}, "ground_state": {"method": "r²SCAN", "program": "dft", "energy_above_hull_meV_per_atom": 17, "magnetic_order": "antiferromagnetic", "kind_of_order_is_decided_in_this_method": false}, "notes_on_the_results": {"notes": ["By Löwdin's projections, Co's d orbitals hold 7.97 electrons, and dxy + dx²−y² − (dxz + dyz)/2 − dz² is −0.02, with z along the axis of Vzz. These counts move charge from anions to cations, so they compare only between sites with like neighbours, and to about 0.03 electron. A positive imbalance makes Vzz more positive, but uneven p orbitals, which aren't counted, often outweigh it.", "At Ti1, Ti2, Ge and Si, a coarser mesh of k-points may change the gradient by up to a quarter, or by 0.04 × 10²¹ V/m² where it is small.", "The gradients are those of the magnetic state, whose order, uneven filling of the orbitals or slight distortion can give a site a gradient or an asymmetry that the structure's symmetry forbids. Where it makes a site's atoms differ, the largest is given. Vzz runs from −3.17 to −2.33 at Co, from −2.25 to −2.05 at Ti2 and from −2.44 to −2.29 at Si. An NQR line leaves out the hyperfine field of that order, which would split it.", "Where the asymmetry is near 1, Vzz's sign and axis say little.", "The remaining notes are on the crystal's structure and ground state.", "The magnetic order is undecided, since the lowest states are too close to rank with confidence."]}, "run_times": {"this_property": ["r²SCAN single point with electric field gradients, 2 runs (44 atoms, spin-polarised): 3.9 min (90 k-points) and 18 min (225 k-points) on 16 vCPUs (AMD EPYC).", "r²SCAN single point (44 atoms, 192 k-points, spin-polarised): 19 min on 16 vCPUs (AMD EPYC).", "Together these used 11 vCPU-hours."]}}